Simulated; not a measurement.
{"formula": "La2Ga6Al", "space_group": "P-3m1", "property": "Bader charges", "method": {"name": "r²SCAN, with Bader's analysis of the density", "program": "our DFT code", "known_error": "In our tests on over 100 crystals, our DFT code's and VASP's mean charges of an element differed by 0.01 e in the median, and by about 0.3 e at most, in perchlorates, where our DFT code's match a calculation with all the electrons."}, "notes": ["A Bader charge is not an oxidation state: in a salt it's usually smaller, and in an alloy it also counts how the atoms share the space.", "Our own script averages the atoms' charges, and gives any maximum of the density on a bond between two like atoms of a non-metal or metalloid to those atoms.", "Electrons between the atoms, as in an electride, count as an atom's unless the density has a maximum there."], "structure": {"cell": {"a": 6.091, "c": 5.747}, "sites": [["La", "2d", "1/3", "2/3", 0.1534], ["Ga", "6i", 0.177, 0.823, 0.6621], ["Al", "1a", 0, 0, 0]], "relaxed_in": "r²SCAN", "starting_structure": "a calculated one from the Alexandria database"}, "values": {"mean_charges_e": {"La": 1.35, "Ga": -0.62, "Al": 1.01}, "mean_basin_volumes_Å3": {"La": 22.7, "Ga": 21.1, "Al": 12.8}}, "ground_state": {"method": "r²SCAN", "program": "our DFT code", "energy_above_hull_meV_per_atom": 34, "magnetic_order": "none"}, "run_times": {"this_property": ["Our DFT code, r²SCAN single point with Bader charges (9 atoms, 576 k-points): 31 s on 4 vCPUs (AMD EPYC)."]}}